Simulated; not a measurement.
{"series": "Guests making the same hops into vacancies of amorphous W₂C, in which only the guest changes", "guest": "Mg", "host": "amorphous W₂C", "what": "One Mg atom on a site of W, hopping into a vacancy of that site's element beside it. A real glass needn't diffuse by vacancies, which can close up, above all when it's warm.", "method": "Plane-wave PAW DFT in our DFT code, in neutral cells at the host's own lattice, with a Gaussian smearing of 0.1 eV and no vibrational terms. r²SCAN relaxed the atoms to about 0.025 eV/Å, and ran climbing-image elastic bands to 0.06, at the one k-point (¼, ¼, ¼) and without the program's default test that a top has only one unstable direction. Its energies are single points with a search for lower electronic states, on a shifted 2×2×2 mesh, with a smooth cutoff centred on 510 eV, and are extrapolated to no smearing. PBEsol and RPBE have the same structures, scaled to the host's volume in that functional, with no relaxation or search of their own, so a very low barrier can come out negative. They start from r²SCAN's state, or for a foreign guest from V to Ni afresh, with a moment on it.", "search": "The learned potential PET-MAD-S 1.6 tried 24 random vacancies, each with up to three of its nearest like atoms. 24 stayed open at both ends of a hop with a barrier, and each took its easiest such hop. r²SCAN ran 12 of them for the host's own atom, and these are among those that it confirmed. So they aren't a fair sample of all its sites, and probably favour that atom over a guest. A guest starts from that atom's band. The potential also relaxed three bowed paths for it, and r²SCAN ran the lowest that went another way, if that was about as low. Other neighbours' hops, and the vacancy's way back round the guest, weren't tried.", "definitions": "The substitution energy is that of exchanging a host atom for the guest, with both elements as reservoirs. It and the binding count from any lower state to which the host relaxed once its atom was put back (host_settled_by_eV). A vacancy's formation energy is against its own element too. The binding is positive where the guest makes the vacancy cheaper to form. The barrier is the path's top over its start. The activation over the host's own atom is the guest's barrier, less that atom's on the same hop and less the binding. An element's reference is its crystal, relaxed in each functional: hexagonal close-packed Mg; body-centred cubic W. A rate is (kT/h) exp(−barrier/kT), with that prefactor assumed, for a guest that is already at the start. It ignores the hop back, and so is no rate of diffusion. Neighbours lie within 0.45 Å of the sum of the two covalent radii. Charges and volumes are Bader's, and are null where the program warned of unstable basins at or beside the guest, and for Be, whose charges proved erratic. Moments are Hirshfeld's, and in a host that is otherwise no magnet a small one on the cell alone may be an artefact. atoms_near lists those within 3.6 Å of the guest, by their x, y and z from it in Å. band is at the one k-point, and gives each image's distance of the guest from its start in Å, and its energy in eV. Of the other bands, an unfinished one was usually stopped as too high, so its top is no saddle, and one to no well ends under 0.05 eV below its top. band's_warnings are the program's own codes. estimated_change_at_a_relaxed_volume_eV comes from the pressures and the bulk modulus, and isn't included in any value.", "lab_check": "This sort of host hasn't been checked. In metallic glasses, changes between guests in the main method's mean activation over the host's own atom missed those in measured activation energies of diffusion by 105% of their size.", "known_errors": "Sites differ, and one guest's barriers in one host scatter by a median 60% of their mean. A missed path leaves a barrier too high. Twice as many bowed paths from another seed moved 48 barriers by a mean of 0.000 eV (0.0% of their mean size). Going from the one k-point to the mesh moved 1309 barriers of voids and vacancies by a mean of 0.05 eV (5% of their mean size), and a 3×3×3 mesh then moved 16 voids' barriers by a mean of 0.02 eV (1% of their mean size). VASP's r²SCAN, on the same structures, differed from 23 barriers by a mean of 0.005 eV (0.5% of their mean size). The test of a top's order left 13 voids' barriers unchanged, 12 of them in metallic glasses. Three more, in trial cells of nitrides, gave no comparison, as the repeat found a lower start. No larger cell was tried.", "the_host": {"cells": "3 periodic cells with no surface, chosen from four or five for a low energy and no strong Bragg peak, though so small a cell can be partly ordered or demixed. Learned potentials quenched them from the melt (NEP89, under 1 GPa, at about 200 and 800 K/ps). The learned PET-MAD-S 1.6 annealed each briefly and kept whichever of 510 or more local disturbances, swaps of unlike atoms among them, lowered it, and r²SCAN relaxed it to about zero stress. Such a glass can still settle further, and a deposited film can be more porous, less pure or crystalline.", "atoms_in_a_cell": {"C": 36, "W": 72}, "in_r²SCAN_without_spin": {"density_g_cm3": 16.52, "one_cell's_rough_bulk_modulus_GPa": 310, "states_at_the_Fermi_level_per_eV_and_atom": 0.44, "mean_Bader_charges_e": {"C": -1.6, "W": 0.8}}}, "over_the_hops": {"on_W_sites": {"substitution_energy_eV": {"count": 4, "mean": {"r²SCAN": 0.11, "PBEsol": 0.4, "RPBE": 0.29}, "r²SCAN's_range": [0.03, 0.21], "r²SCAN's_standard_error": 0.04, "methods'_agreement_beyond_0.05_eV": {"on_each_member's_sign": {"agree": 3, "disagree": 0, "too_close_to_tell": 1}, "on_each_pair's_order": {"agree": 3, "disagree": 1, "too_close_to_tell": 2}}}, "binding_to_the_vacancy_eV": {"count": 2, "mean": {"r²SCAN": -0.1, "PBEsol": -0.07, "RPBE": -0.05}, "r²SCAN's_range": [-0.59, 0.38], "r²SCAN's_standard_error": 0.48, "methods'_agreement_beyond_0.05_eV": {"on_each_member's_sign": {"agree": 2, "disagree": 0}, "on_each_pair's_order": {"agree": 1, "disagree": 0}}}, "barrier_eV": {"count": 1, "mean": {"r²SCAN": 0.46, "PBEsol": 0.37, "RPBE": 0.43}, "methods'_agreement_beyond_0.05_eV": {"on_each_member's_sign": {"agree": 1, "disagree": 0}}}, "activation_over_the_host's_own_atom_eV": {"count": 1, "mean": {"r²SCAN": 0.02, "PBEsol": 0.0, "RPBE": -0.04}, "methods'_agreement_beyond_0.05_eV": {"on_each_member's_sign": {"agree": 0, "disagree": 0, "too_close_to_tell": 1}}}}}, "hops": [{"hop": 1, "cell": 2, "between_sites_of": "W", "no_barrier": "From both sites the guest relaxed to within 1 Å of one place, so it makes no hop between them.", "no_binding": "The guest's places with and without the vacancy are 2.3 Å apart, so the difference between two sites would count as binding.", "doubts": ["At the start, the guest lies over 1 Å from its place in the hop of the host's own atom."], "substitution_energy_eV": {"r²SCAN": 0.03, "PBEsol": 0.38, "RPBE": 0.2}, "barrier_of_the_host's_own_atom_eV": {"r²SCAN": 1.32, "PBEsol": 1.24, "RPBE": 1.26}, "vacancy's_formation_energy_with_no_guest_eV": {"r²SCAN": 1.78, "PBEsol": 2.27, "RPBE": 1.76}, "in_r²SCAN": {"with_no_vacancy": {"distance_from_the_site_Å": 0.3, "neighbours": {"C": {"count": 4, "shortest_Å": 2.25, "mean_Å": 2.31}, "W": {"count": 12, "shortest_Å": 2.82, "mean_Å": 3.12}}, "charge_e": 1.67, "volume_Å³": 5.1, "moment_μB": 0.0}, "at_the_start": {"neighbours": {"C": {"count": 3, "shortest_Å": 2.22, "mean_Å": 2.37}, "W": {"count": 12, "shortest_Å": 2.93, "mean_Å": 3.19}}, "charge_e": 1.66, "volume_Å³": 5.5, "moment_μB": 0.0, "atoms_near": "C 0.17 1.17 -1.88; C 1.04 0.72 1.89; C -1.07 2.27 0.75; C 0.24 -2.44 -0.97; W -0.06 -2.74 1.05; W -1.76 -2.07 -1.16; W -1.70 0.36 -2.42; W 1.92 -1.33 2.05; W 0.96 2.87 0.79; W 2.14 1.76 -1.60; W -0.48 -0.74 3.10; W -2.67 -1.18 1.49; W 2.98 1.02 0.91; W -0.88 2.94 -1.21; W -2.99 1.47 0.63; W -0.66 1.90 2.82"}}}, {"hop": 2, "cell": 2, "between_sites_of": "W", "barrier_eV": {"r²SCAN": 0.46, "PBEsol": 0.37, "RPBE": 0.43}, "end_over_start_eV": {"r²SCAN": -0.29, "PBEsol": -0.27, "RPBE": -0.27}, "substitution_energy_eV": {"r²SCAN": 0.21, "PBEsol": 0.47, "RPBE": 0.37}, "binding_to_the_vacancy_eV": {"r²SCAN": -0.59, "PBEsol": -0.58, "RPBE": -0.5}, "activation_over_the_host's_own_atom_eV": {"r²SCAN": 0.02, "PBEsol": 0.0, "RPBE": -0.04}, "barrier_of_the_host's_own_atom_eV": {"r²SCAN": 1.02, "PBEsol": 0.95, "RPBE": 0.97}, "vacancy's_formation_energy_with_no_guest_eV": {"r²SCAN": -0.14, "PBEsol": 0.26, "RPBE": -0.09}, "log10_of_the_hop's_rate_per_s": {"100 °C": {"r²SCAN": 6.7, "PBEsol": 7.9, "RPBE": 7.1, "spread": 1.2}, "400 °C": {"r²SCAN": 9.7, "PBEsol": 10.4, "RPBE": 9.9, "spread": 0.7}}, "in_r²SCAN": {"with_no_vacancy": {"distance_from_the_site_Å": 0.2, "neighbours": {"C": {"count": 4, "shortest_Å": 2.33, "mean_Å": 2.41}, "W": {"count": 10, "shortest_Å": 2.65, "mean_Å": 2.81}}, "charge_e": 1.61, "volume_Å³": 4.5, "moment_μB": 0.0}, "at_the_start": {"neighbours": {"C": {"count": 4, "shortest_Å": 2.24, "mean_Å": 2.35}, "W": {"count": 9, "shortest_Å": 2.63, "mean_Å": 2.9}}, "charge_e": 1.64, "volume_Å³": 4.8, "moment_μB": 0.0, "atoms_near": "C 2.17 0.45 0.31; C -2.09 -0.84 -0.49; C -0.27 -1.83 1.52; C 0.78 -0.99 -2.11; W 1.20 -0.34 2.31; W 1.83 0.83 -1.82; W -1.15 -0.21 -2.52; W -2.68 1.08 -0.38; W -2.21 -0.88 1.69; W -1.12 -2.72 -0.26; W -0.47 2.74 -1.00; W -1.08 1.98 1.98; W 1.79 2.56 0.69"}, "at_the_top": {"neighbours": {"C": {"count": 4, "shortest_Å": 2.09, "mean_Å": 2.27}, "W": {"count": 8, "shortest_Å": 2.69, "mean_Å": 3.01}}, "charge_e": 1.67, "volume_Å³": 5.1, "moment_μB": 0.0, "atoms_near": "C 0.45 0.02 -2.04; C -0.57 -0.98 1.87; C 1.74 1.37 0.54; C -2.50 0.08 -0.41; W 0.73 0.74 2.48; W -1.28 -2.44 0.27; W 1.47 1.80 -1.57; W -1.49 0.81 -2.32; W -2.41 -0.07 1.72; W -0.37 -1.92 -2.60; W 1.02 -2.47 1.96; W 2.35 -1.01 -2.31"}, "moving_most_across_the_top": "the guest", "at_the_end": {"neighbours": {"C": {"count": 3, "shortest_Å": 2.15, "mean_Å": 2.27}, "W": {"count": 9, "shortest_Å": 2.75, "mean_Å": 2.95}}, "charge_e": 1.62, "volume_Å³": 5.0, "moment_μB": 0.0}, "jump_Å": 2.11, "neighbours_left_behind": 7, "other_atoms_that_moved_over_1_Å": [], "band": [[0.0, 0.0], [0.2, 0.08], [0.6, 0.31], [1.0, 0.4], [1.5, 0.23], [1.9, -0.05], [2.0, -0.08], [2.1, -0.19], [2.1, -0.25]], "moved_with_spin": false, "rise_in_the_cell's_pressure_from_start_to_top_GPa": -0.01, "estimated_change_at_a_relaxed_volume_eV": {"barrier": 0.0}}}, {"hop": 3, "cell": 3, "between_sites_of": "W", "no_barrier": "From both sites the guest relaxed to within 1 Å of one place, so it makes no hop between them.", "no_binding": "The guest's places with and without the vacancy are 1.7 Å apart, so the difference between two sites might count as binding.", "doubts": ["At the start, the guest lies over 1 Å from its place in the hop of the host's own atom."], "substitution_energy_eV": {"r²SCAN": 0.09, "PBEsol": 0.29, "RPBE": 0.23}, "barrier_of_the_host's_own_atom_eV": {"r²SCAN": 0.36, "PBEsol": 0.34, "RPBE": 0.36}, "vacancy's_formation_energy_with_no_guest_eV": {"r²SCAN": 1.84, "PBEsol": 2.07, "RPBE": 1.82}, "in_r²SCAN": {"with_no_vacancy": {"distance_from_the_site_Å": 0.1, "neighbours": {"C": {"count": 2, "shortest_Å": 2.18, "mean_Å": 2.19}, "W": {"count": 10, "shortest_Å": 2.59, "mean_Å": 2.99}}, "charge_e": 1.6, "volume_Å³": 5.1, "moment_μB": 0.0}, "at_the_start": {"neighbours": {"C": {"count": 2, "shortest_Å": 2.32, "mean_Å": 2.39}, "W": {"count": 10, "shortest_Å": 2.99, "mean_Å": 3.19}}, "charge_e": 1.64, "volume_Å³": 6.2, "moment_μB": 0.0, "atoms_near": "C -1.70 1.49 0.52; C 2.08 0.48 1.23; W 2.87 0.50 -0.69; W -2.01 0.42 2.25; W 2.27 -1.60 1.35; C 0.00 -1.26 -2.83; W 1.29 2.28 -1.68; W -3.12 0.11 -0.39; W -1.26 0.46 -2.92; W -1.59 2.48 -1.30; W -2.13 -2.32 0.94; W -0.22 -1.51 2.96; W -0.53 3.12 1.27; C 1.69 -3.01 -0.19; W 2.12 2.56 1.09; C -2.79 -1.90 -0.98"}}}, {"hop": 4, "cell": 3, "between_sites_of": "W", "no_barrier": "The guest hardly rests at its start, as its path rises by under 0.05 eV, on the band or in the single points.", "substitution_energy_eV": {"r²SCAN": 0.11, "PBEsol": 0.46, "RPBE": 0.34}, "binding_to_the_vacancy_eV": {"r²SCAN": 0.38, "PBEsol": 0.44, "RPBE": 0.4}, "barrier_of_the_host's_own_atom_eV": {"r²SCAN": 0.66, "PBEsol": 0.6, "RPBE": 0.65}, "vacancy's_formation_energy_with_no_guest_eV": {"r²SCAN": 0.94, "PBEsol": 1.28, "RPBE": 0.91}, "in_r²SCAN": {"with_no_vacancy": {"distance_from_the_site_Å": 0.2, "neighbours": {"C": {"count": 3, "shortest_Å": 2.18, "mean_Å": 2.24}, "W": {"count": 12, "shortest_Å": 2.65, "mean_Å": 3.05}}, "charge_e": 1.64, "volume_Å³": 4.8, "moment_μB": 0.0}, "at_the_start": {"neighbours": {"C": {"count": 3, "shortest_Å": 2.12, "mean_Å": 2.25}, "W": {"count": 9, "shortest_Å": 2.67, "mean_Å": 3.01}}, "charge_e": 1.65, "volume_Å³": 5.1, "moment_μB": 0.0, "atoms_near": "C -0.89 -1.11 1.57; C 0.71 1.79 -0.94; C 2.36 -0.67 0.38; W -0.72 -2.57 0.00; W 0.25 2.61 0.96; C -2.57 0.73 -1.15; W -1.76 -0.85 -2.20; W 1.05 0.62 -2.69; W 2.65 1.43 -0.07; W -0.47 0.34 3.03; W -1.17 2.11 -1.96; W 2.18 -0.05 2.33; W 1.86 -2.64 0.75"}}}], "run_times": ["r²SCAN relaxations and elastic bands in our DFT code, for a hop into a vacancy, 4 runs (107 atoms): 27 to 54 s each on one H200.", "searches for lower electronic states, and single points in r²SCAN, PBEsol and RPBE, in our DFT code, 7 runs (107 to 108 atoms): 27 to 97 s each on one H200.", "a search for paths on the learned potential PET-MAD-S 1.6, 4 runs (107 atoms): 76 to 639 s each on 4 vCPUs (AMD EPYC).", "r²SCAN relaxations and elastic bands in our DFT code, for a hop into a vacancy, 4 runs (107 atoms): 14 to 28 s each on one H100.", "searches for lower electronic states, and single points in r²SCAN, PBEsol and RPBE, in our DFT code, 8 runs (107 to 108 atoms): 28 to 98 s each on one H100.", "r²SCAN relaxations in our DFT code, of a guest on the host's site, 4 runs (108 atoms): 215 to 289 s each on 8 vCPUs (AMD EPYC, Intel Xeon).", "r²SCAN relaxation of an element's crystal in our DFT code, 2 runs (1 to 2 atoms): 7 to 9 s each on 8 vCPUs (AMD EPYC).", "PBEsol relaxation of an element's crystal in our DFT code, 2 runs (1 to 2 atoms): 6 to 7 s each on 8 vCPUs (AMD EPYC).", "RPBE relaxation of an element's crystal in our DFT code, 2 runs (1 to 2 atoms): 7 to 8 s each on 8 vCPUs (AMD EPYC)."]}